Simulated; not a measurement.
{"material": "TaS₂ on 4H-SiC(000-1)", "family": "contacts to silicon carbide", "design": {"semiconductor": "4H-SiC", "face": "(000-1)", "contact": "TaS2"}, "name": "TaS₂ on 4H-SiC(000-1)", "semiconductor": "4H-SiC", "semiconductor_face": "(000-1)", "contact": "TaS2", "contact_structure": "relaxed from COD 9007815", "contact_space_group": "P6_3/mmc", "spin": "none, so any magnetic order is left out", "terminating_element": null, "segregated_element": null, "method": "Periodic cells of alternating semiconductor and contact, each with two interfaces and its own orientation of the contact, which takes the strain. The learned potential PET-MAD chose each cell's endings and arrangement. Our DFT code then relaxed all but the semiconductor's middle in r²SCAN (PAW, 480 eV). A barrier joins r²SCAN's Fermi level to the bulk's HSE06 band edges through the electrostatic potential in that middle, with spin–orbit coupling in the valence edge. It is the named face's, and the interface energy is the mean of that face's and the opposite one's. The interface energy is against the bulk semiconductor and the strained contact, whose strain energy is the learned potential's, at the chemical potentials given, which are in the middle of any range that is left free, and against the pure element for any added atoms. That with no reservoir has each cell at the potentials that favour it least, of those that the two crystals allow. A relaxation has settled once its forces are under 0.12 eV/Å and the next step promises under 0.03 eV, or once they are under 0.35 eV/Å and two steps have gained under 0.03 eV.", "check_against_measurements": {"summary": "This method failed its comparison with measurements on such contacts. Against 8 published barriers of cleanly laid or reacted contacts on bare 6H-SiC, it was 0.39 eV off (root mean square), and 0.18 eV too high on average. Seven more, on oxygen-covered 3C-SiC, were 0.71 eV too low. Over all 15, the difference between two contacts was 0.51 eV off, which is worse than the 0.41 eV of predicting none, and had the right sign in only 12 of 23 pairs that differ by 0.2 eV or more. Most compounds, and interface energies, are unchecked. The calculated gaps are 0.11 to 0.14 eV under the measured ones in Hara's thesis (Kyoto University). So these values are this method's, and aren't known to be a real contact's.", "properties": {}}, "notes": ["on this polar face the barrier is rough, as the potential's slope in the semiconductor's middle is followed in a straight line to the face", "every interface is clean and at 0 K; the search lets the outer 3 to 4 Å of each crystal mix, which for a reactive metal can take up most or all of the contact, as that may be only 11 Å thick", "the search is short and can miss the lowest arrangement, and the barriers have no image lowering or band bending", "the k-mesh is shifted to leave out the zone's centre, so states at a band's very edge aren't sampled; a negative barrier means that the Fermi level lies in the band, and its size is rough", "VASP supplied the band edges' small steps from the k-mesh to the true extrema, and the spin–orbit shift", "the search could add or remove outer atoms, so the element that meets the contact needn't be the one that usually ends this face"], "electron_barrier_eV": 2.27, "hole_barrier_eV": 0.86, "hse06_band_gap_eV": 3.14, "interface_energy_J_per_m2": 1.44, "interface_energy_with_no_reservoir_J_per_m2": 3.02, "values_are": "means over the cells", "cells_without_a_result": 0, "barrier_standard_error_eV": 0.31, "barrier_standard_error_is": "from these cells' scatter", "chemical_potentials_against_the_elements_eV": {"Si": -0.36, "C": -0.36, "Ta": -1.79, "S": -0.89}, "cells": [{"contact_face": "(0001)", "contact_strains_percent": [4.5, 4.5], "area_angstrom2": 73.7, "formula": "C81S42Si87Ta14", "electron_barrier_eV": 2.59, "hole_barrier_eV": 0.55, "interface_energy_J_per_m2": 1.56, "rough_electron_barrier_at_the_opposite_face_eV": -0.09, "k_mesh": [4, 4, 1], "largest_force_eV_per_angstrom": 0.089, "relaxation_settled": true, "thickest_mixed_layer_angstrom": 0.2, "contact_atoms": 56, "contact_atoms_over_3.6_angstrom_from_the_semiconductors": 42, "structure_from_the_learned_potential": {"lattice_angstrom": [[9.227, 0.0, 0.0], [4.614, 7.991, 0.0], [-3.141, 1.67, 42.008]], "species": ["S", "S", "S", "S", "S", "S", "S", "S", "S", "S", "S", "S", "S", "S", "Si", "Si", "Si", "Si", "Si", "Si", "Si", "Si", "Si", "C", "C", "C", "C", "C", "C", "C", "C", "C", "Si", "Si", "Si", "Si", "Si", "Si", "Si", "Si", "Si", "C", "C", "C", "C", "C", "C", "C", "C", "C", "Si", "Si", "Si", "Si", "Si", "Si", "Si", "Si", "Si", "C", "C", "C", "C", "C", "C", "C", "C", "C", "Si", "Si", "Si", "Si", "Si", "Si", "Si", "Si", "Si", "C", "C", "C", "C", "C", "C", "C", "C", "C", "Si", "Si", "Si", "Si", "Si", "Si", "Si", "Si", "Si", "C", "C", "C", "C", "C", "C", "C", "C", "C", "Si", "Si", "Si", "Si", "Si", "Si", "Si", "Si", "Si", "C", "C", "C", "C", "C", "C", "C", "C", "C", "Si", "Si", "Si", "Si", "Si", "Si", "Si", "Si", "Si", "C", "C", "C", "C", "C", "C", "C", "C", "C", "Si", "Si", "Si", "Si", "Si", "Si", "Si", "Si", "Si", "C", "C", "C", "C", "C", "C", "C", "C", "C", "Si", "Si", "Si", "Si", "Si", "Si", "Si", "Si", "Si", "C", "C", "C", "C", "C", "C", "C", "C", "C", "S", "Si", "Si", "Si", "Si", "Si", "Si", "S", "S", "S", "S", "S", "S", "S", "S", "S", "S", "S", "S", "S", "Ta", "Ta", "Ta", "Ta", "Ta", "Ta", "Ta", "S", "S", "S", "S", "S", "S", "S", "S", "S", "S", "S", "S", "S", "S", "Ta", "Ta", "Ta", "Ta", "Ta", "Ta", "Ta"], "cartesian_positions_angstrom": [[3.997, 6.38, -15.961], [6.625, 4.097, -15.961], [3.334, 2.962, -15.961], [9.265, 1.816, -15.956], [9.923, 5.239, -15.949], [5.974, 0.674, -15.949], [7.287, 7.527, -15.949], [7.308, 2.933, -12.56], [1.953, 2.874, -12.559], [4.581, 7.535, -12.562], [12.378, 5.939, -12.476], [4.049, 2.428, -12.474], [6.632, 4.967, -12.478], [9.225, 7.106, -12.016], [7.64, 2.678, -10.46], [1.576, 2.707, -10.46], [4.634, 7.942, -10.462], [4.556, 2.663, -10.356], [3.104, 5.384, -10.357], [6.187, 5.28, -10.356], [7.809, 7.929, -10.346], [10.655, 7.925, -10.347], [9.228, 5.464, -10.346], [9.216, 3.594, -9.929], [1.582, 0.879, -9.93], [7.663, 0.858, -9.931], [3.064, 3.598, -9.756], [4.66, 6.207, -9.756], [6.124, 3.521, -9.756], [7.669, 6.205, -9.668], [4.618, 0.915, -9.669], [10.789, 6.204, -9.668], [9.225, 3.571, -7.931], [7.677, 0.88, -7.932], [1.554, 0.886, -7.931], [3.068, 3.569, -7.859], [6.142, 3.539, -7.859], [4.632, 6.217, -7.859], [7.685, 6.216, -7.806], [4.615, 0.895, -7.806], [10.771, 6.215, -7.806], [9.227, 1.778, -7.352], [3.062, 1.786, -7.261], [7.689, 4.425, -7.262], [12.319, 7.114, -7.261], [6.151, 7.124, -7.248], [10.752, 4.433, -7.248], [6.167, 1.77, -7.248], [4.614, 4.442, -7.242], [9.228, 7.105, -7.215], [6.161, 1.775, -5.346], [7.691, 4.432, -5.351], [9.227, 7.105, -5.326], [9.228, 1.778, -5.387], [10.758, 4.435, -5.346], [12.311, 7.112, -5.351], [3.067, 1.782, -5.35], [4.614, 4.442, -5.342], [6.15, 7.115, -5.346], [7.699, 0.892, -4.732], [9.225, 3.544, -4.732], [10.771, 6.216, -4.725], [1.531, 0.896, -4.732], [3.073, 3.554, -4.725], [4.616, 6.219, -4.725], [4.612, 0.896, -4.725], [6.153, 3.55, -4.725], [7.685, 6.212, -4.725], [7.69, 0.888, -2.832], [9.227, 3.552, -2.832], [10.765, 6.215, -2.832], [1.538, 0.888, -2.832], [3.076, 3.552, -2.832], [4.614, 6.215, -2.832], [4.614, 0.888, -2.832], [6.152, 3.552, -2.832], [7.69, 6.215, -2.832], [0.0, 0.0, -2.209], [1.538, 2.664, -2.209], [3.076, 5.327, -2.209], [3.076, 0.0, -2.209], [4.614, 2.664, -2.209], [6.152, 5.327, -2.209], [6.152, 0.0, -2.209], [7.69, 2.664, -2.209], [9.227, 5.327, -2.209], [0.0, 0.0, -0.315], [1.538, 2.664, -0.315], [3.076, 5.327, -0.315], [3.076, 0.0, -0.315], [4.614, 2.664, -0.315], [6.152, 5.327, -0.315], [6.152, 0.0, -0.315], [7.69, 2.664, -0.315], [9.227, 5.327, -0.315], [7.69, 0.888, 0.315], [9.227, 3.552, 0.315], [10.765, 6.215, 0.315], [1.538, 0.888, 0.315], [3.076, 3.552, 0.315], [4.614, 6.215, 0.315], [4.614, 0.888, 0.315], [6.152, 3.552, 0.315], [7.69, 6.215, 0.315], [7.69, 0.888, 2.203], [9.227, 3.552, 2.203], [10.765, 6.215, 2.203], [1.538, 0.888, 2.203], [3.076, 3.552, 2.203], [4.614, 6.215, 2.203], [4.614, 0.888, 2.203], [6.152, 3.552, 2.203], [7.69, 6.215, 2.203], [6.152, 1.776, 2.826], [7.69, 4.44, 2.826], [9.227, 7.103, 2.826], [9.227, 1.776, 2.826], [10.765, 4.44, 2.826], [12.303, 7.103, 2.826], [3.076, 1.776, 2.826], [4.614, 4.44, 2.826], [6.152, 7.103, 2.826], [6.15, 1.772, 4.725], [7.691, 4.44, 4.725], [9.23, 7.102, 4.73], [9.231, 1.773, 4.73], [10.764, 4.444, 4.728], [12.297, 7.102, 4.726], [3.074, 1.772, 4.729], [4.613, 4.439, 4.72], [6.153, 7.106, 4.727], [7.687, 0.887, 5.35], [9.226, 3.551, 5.35], [10.763, 6.216, 5.37], [1.542, 0.884, 5.367], [3.078, 3.55, 5.345], [4.611, 6.214, 5.338], [4.612, 0.887, 5.363], [6.151, 3.549, 5.352], [7.69, 6.216, 5.354], [4.598, 6.217, 7.223], [6.154, 3.547, 7.237], [3.07, 3.556, 7.235], [7.685, 0.881, 7.242], [9.231, 3.555, 7.244], [7.701, 6.219, 7.251], [4.611, 0.873, 7.263], [1.549, 0.879, 7.282], [10.759, 6.213, 7.286], [6.142, 5.336, 7.827], [13.828, 7.981, 7.845], [10.768, 2.674, 7.85], [3.089, 5.316, 7.855], [7.696, 2.657, 7.862], [4.608, 2.66, 7.865], [9.209, 5.312, 7.876], [6.151, 0.017, 7.881], [7.71, 7.972, 7.92], [6.123, 5.35, 9.691], [4.591, 2.683, 9.742], [0.043, 0.024, 9.752], [7.712, 2.653, 9.756], [1.535, 2.604, 9.76], [12.251, 5.357, 9.774], [10.778, 7.93, 9.804], [9.266, 5.342, 9.806], [3.015, 0.0, 9.887], [6.157, 3.568, 10.28], [10.762, 6.207, 10.304], [1.52, 0.889, 10.304], [4.608, 6.209, 10.38], [3.078, 3.556, 10.394], [7.687, 0.896, 10.4], [9.224, 3.539, 10.404], [7.654, 6.151, 10.437], [4.638, 0.917, 10.447], [6.229, 3.711, 12.079], [2.684, 3.614, 12.223], [7.937, 0.568, 12.226], [4.424, 6.528, 12.227], [7.378, 5.645, 12.232], [9.603, 3.529, 12.245], [4.78, 1.158, 12.259], [6.199, 6.923, 13.38], [9.055, 5.257, 13.406], [3.265, 1.889, 13.425], [6.156, 0.223, 13.45], [3.372, 5.174, 13.489], [8.958, 1.929, 13.489], [12.08, 7.666, 16.878], [11.407, 4.236, 16.876], [1.528, 0.82, 16.882], [8.774, 6.535, 16.88], [4.826, 1.958, 16.885], [5.481, 5.381, 16.886], [8.114, 3.106, 16.889], [6.802, 1.579, 18.393], [10.092, 2.719, 18.395], [4.162, 3.861, 18.39], [10.754, 6.145, 18.387], [7.459, 5.006, 18.393], [4.826, 7.286, 18.393], [3.504, 0.44, 18.396], [4.825, 1.962, 19.898], [8.118, 3.102, 19.902], [11.415, 4.245, 19.894], [8.781, 6.526, 19.897], [5.482, 5.384, 19.899], [12.074, 7.666, 19.893], [1.527, 0.818, 19.901], [5.463, 0.061, 23.037], [8.762, 1.2, 23.045], [2.828, 2.341, 23.044], [9.419, 4.622, 23.038], [6.125, 3.483, 23.036], [3.491, 5.768, 23.037], [6.784, 6.91, 23.045], [6.785, 1.585, 24.543], [10.08, 2.724, 24.548], [4.15, 3.865, 24.542], [10.739, 6.15, 24.536], [7.442, 5.007, 24.543], [4.808, 7.292, 24.548], [3.488, 0.442, 24.548]]}, "structure_relaxed_in_r2scan": {"lattice_angstrom": [[9.227, 0.0, 0.0], [4.614, 7.991, 0.0], [-3.139, 1.668, 41.988]], "species": ["S", "S", "S", "S", "S", "S", "S", "S", "S", "S", "S", "S", "S", "S", "Si", "Si", "Si", "Si", "Si", "Si", "Si", "Si", "Si", "C", "C", "C", "C", "C", "C", "C", "C", "C", "Si", "Si", "Si", "Si", "Si", "Si", "Si", "Si", "Si", "C", "C", "C", "C", "C", "C", "C", "C", "C", "Si", "Si", "Si", "Si", "Si", "Si", "Si", "Si", "Si", "C", "C", "C", "C", "C", "C", "C", "C", "C", "Si", "Si", "Si", "Si", "Si", "Si", "Si", "Si", "Si", "C", "C", "C", "C", "C", "C", "C", "C", "C", "Si", "Si", "Si", "Si", "Si", "Si", "Si", "Si", "Si", "C", "C", "C", "C", "C", "C", "C", "C", "C", "Si", "Si", "Si", "Si", "Si", "Si", "Si", "Si", "Si", "C", "C", "C", "C", "C", "C", "C", "C", "C", "Si", "Si", "Si", "Si", "Si", "Si", "Si", "Si", "Si", "C", "C", "C", "C", "C", "C", "C", "C", "C", "Si", "Si", "Si", "Si", "Si", "Si", "Si", "Si", "Si", "C", "C", "C", "C", "C", "C", "C", "C", "C", "Si", "Si", "Si", "Si", "Si", "Si", "Si", "Si", "Si", "C", "C", "C", "C", "C", "C", "C", "C", "C", "S", "Si", "Si", "Si", "Si", "Si", "Si", "S", "S", "S", "S", "S", "S", "S", "S", "S", "S", "S", "S", "S", "Ta", "Ta", "Ta", "Ta", "Ta", "Ta", "Ta", "S", "S", "S", "S", "S", "S", "S", "S", "S", "S", "S", "S", "S", "S", "Ta", "Ta", "Ta", "Ta", "Ta", "Ta", "Ta"], "cartesian_positions_angstrom": [[3.995, 6.381, -15.912], [6.626, 4.094, -15.913], [3.329, 2.961, -15.911], [9.263, 1.816, -15.905], [9.924, 5.237, -15.897], [5.97, 0.676, -15.896], [7.283, 7.524, -15.896], [7.262, 2.917, -12.572], [1.971, 2.909, -12.569], [4.609, 7.496, -12.57], [12.382, 5.944, -12.498], [4.043, 2.428, -12.495], [6.646, 4.949, -12.494], [9.228, 7.105, -12.042], [7.634, 2.681, -10.468], [1.58, 2.706, -10.466], [4.628, 7.936, -10.468], [4.548, 2.658, -10.366], [3.105, 5.39, -10.368], [6.191, 5.275, -10.366], [7.806, 7.932, -10.365], [10.657, 7.922, -10.366], [9.222, 5.459, -10.364], [9.216, 3.592, -9.932], [1.576, 0.88, -9.932], [7.663, 0.861, -9.934], [3.064, 3.597, -9.75], [4.658, 6.206, -9.748], [6.122, 3.521, -9.748], [7.665, 6.208, -9.677], [4.62, 0.914, -9.679], [10.787, 6.2, -9.679], [9.226, 3.573, -7.936], [7.674, 0.876, -7.937], [1.559, 0.882, -7.937], [3.073, 3.571, -7.861], [6.138, 3.54, -7.86], [4.632, 6.211, -7.86], [7.684, 6.217, -7.816], [4.619, 0.895, -7.817], [10.769, 6.21, -7.817], [9.228, 1.777, -7.356], [3.068, 1.785, -7.265], [7.689, 4.428, -7.265], [12.316, 7.109, -7.265], [6.152, 7.121, -7.249], [10.753, 4.432, -7.249], [6.168, 1.77, -7.249], [4.614, 4.441, -7.24], [9.229, 7.105, -7.222], [6.161, 1.774, -5.348], [7.691, 4.432, -5.354], [9.228, 7.104, -5.333], [9.228, 1.777, -5.387], [10.759, 4.434, -5.348], [12.31, 7.109, -5.354], [3.069, 1.78, -5.354], [4.615, 4.44, -5.344], [6.151, 7.113, -5.348], [7.698, 0.89, -4.74], [9.225, 3.544, -4.739], [10.77, 6.214, -4.732], [1.533, 0.894, -4.739], [3.074, 3.553, -4.731], [4.616, 6.217, -4.731], [4.613, 0.893, -4.732], [6.153, 3.55, -4.731], [7.687, 6.212, -4.732], [7.69, 0.888, -2.832], [9.227, 3.552, -2.832], [10.765, 6.215, -2.832], [1.538, 0.888, -2.832], [3.076, 3.552, -2.832], [4.614, 6.215, -2.832], [4.614, 0.888, -2.832], [6.152, 3.552, -2.832], [7.69, 6.215, -2.832], [0.0, 0.0, -2.209], [1.538, 2.664, -2.209], [3.076, 5.327, -2.209], [3.076, 0.0, -2.209], [4.614, 2.664, -2.209], [6.152, 5.327, -2.209], [6.152, 0.0, -2.209], [7.69, 2.664, -2.209], [9.227, 5.327, -2.209], [0.0, 0.0, -0.315], [1.538, 2.664, -0.315], [3.076, 5.327, -0.315], [3.076, 0.0, -0.315], [4.614, 2.664, -0.315], [6.152, 5.327, -0.315], [6.152, 0.0, -0.315], [7.69, 2.664, -0.315], [9.227, 5.327, -0.315], [7.69, 0.888, 0.315], [9.227, 3.552, 0.315], [10.765, 6.215, 0.315], [1.538, 0.888, 0.315], [3.076, 3.552, 0.315], [4.614, 6.215, 0.315], [4.614, 0.888, 0.315], [6.152, 3.552, 0.315], [7.69, 6.215, 0.315], [7.69, 0.888, 2.203], [9.227, 3.552, 2.203], [10.765, 6.215, 2.203], [1.538, 0.888, 2.203], [3.076, 3.552, 2.203], [4.614, 6.215, 2.203], [4.614, 0.888, 2.203], [6.152, 3.552, 2.203], [7.69, 6.215, 2.203], [6.152, 1.776, 2.826], [7.69, 4.44, 2.826], [9.227, 7.103, 2.826], [9.227, 1.776, 2.826], [10.765, 4.44, 2.826], [12.303, 7.103, 2.826], [3.076, 1.776, 2.826], [4.614, 4.44, 2.826], [6.152, 7.103, 2.826], [6.149, 1.773, 4.731], [7.69, 4.441, 4.731], [9.229, 7.102, 4.735], [9.231, 1.773, 4.737], [10.765, 4.444, 4.734], [12.297, 7.102, 4.731], [3.075, 1.773, 4.734], [4.613, 4.44, 4.726], [6.154, 7.105, 4.732], [7.686, 0.888, 5.343], [9.226, 3.553, 5.343], [10.762, 6.217, 5.363], [1.545, 0.884, 5.363], [3.078, 3.551, 5.34], [4.612, 6.215, 5.332], [4.612, 0.886, 5.357], [6.15, 3.55, 5.345], [7.69, 6.218, 5.351], [4.601, 6.22, 7.224], [6.155, 3.548, 7.242], [3.071, 3.557, 7.237], [7.685, 0.886, 7.243], [9.229, 3.556, 7.243], [7.699, 6.219, 7.256], [4.613, 0.878, 7.266], [1.547, 0.882, 7.284], [10.76, 6.216, 7.284], [6.142, 5.337, 7.824], [13.826, 7.985, 7.839], [10.766, 2.677, 7.844], [3.087, 5.32, 7.849], [7.698, 2.659, 7.856], [4.608, 2.664, 7.856], [9.212, 5.317, 7.872], [6.152, 0.018, 7.877], [7.71, 7.976, 7.921], [6.118, 5.351, 9.695], [4.587, 2.686, 9.742], [0.027, 0.02, 9.745], [7.709, 2.657, 9.758], [1.534, 2.625, 9.751], [12.263, 5.352, 9.771], [10.776, 7.957, 9.804], [9.247, 5.334, 9.805], [3.026, -0.003, 9.893], [6.153, 3.57, 10.268], [10.758, 6.216, 10.284], [1.515, 0.897, 10.287], [4.604, 6.217, 10.376], [3.073, 3.56, 10.386], [7.692, 0.899, 10.397], [9.226, 3.54, 10.401], [7.651, 6.153, 10.443], [4.637, 0.924, 10.453], [6.23, 3.693, 12.076], [2.691, 3.598, 12.217], [7.933, 0.574, 12.225], [4.43, 6.536, 12.221], [7.37, 5.641, 12.236], [9.605, 3.528, 12.243], [4.787, 1.176, 12.263], [6.198, 6.931, 13.376], [9.067, 5.266, 13.385], [3.264, 1.882, 13.424], [6.156, 0.226, 13.44], [3.363, 5.179, 13.465], [8.966, 1.927, 13.49], [12.083, 7.666, 16.871], [11.41, 4.236, 16.871], [1.53, 0.818, 16.873], [8.779, 6.534, 16.873], [4.833, 1.959, 16.879], [5.484, 5.381, 16.876], [8.118, 3.108, 16.88], [6.804, 1.565, 18.383], [10.092, 2.704, 18.384], [4.16, 3.848, 18.381], [10.754, 6.131, 18.376], [7.456, 4.993, 18.383], [4.825, 7.272, 18.383], [3.5, 0.426, 18.384], [4.828, 1.961, 19.885], [8.119, 3.105, 19.89], [11.414, 4.245, 19.883], [8.784, 6.529, 19.884], [5.483, 5.383, 19.887], [12.076, 7.665, 19.883], [1.529, 0.818, 19.889], [5.462, 0.056, 23.074], [8.761, 1.196, 23.078], [2.827, 2.338, 23.076], [9.419, 4.618, 23.074], [6.124, 3.48, 23.07], [3.49, 5.764, 23.074], [6.783, 6.906, 23.077], [6.787, 1.595, 24.566], [10.083, 2.727, 24.573], [4.152, 3.868, 24.565], [10.742, 6.156, 24.56], [7.442, 5.015, 24.566], [4.814, 7.302, 24.573], [3.486, 0.452, 24.572]]}}, {"contact_face": "(0001)", "contact_strains_percent": [6.5, 6.5], "area_angstrom2": 32.8, "formula": "C32S24Si35Ta9", "electron_barrier_eV": 1.96, "hole_barrier_eV": 1.17, "interface_energy_J_per_m2": 1.32, "rough_electron_barrier_at_the_opposite_face_eV": 0.22, "k_mesh": [6, 6, 1], "largest_force_eV_per_angstrom": 0.062, "relaxation_settled": true, "thickest_mixed_layer_angstrom": 0.8, "contact_atoms": 33, "contact_atoms_over_3.6_angstrom_from_the_semiconductors": 26, "structure_from_the_learned_potential": {"lattice_angstrom": [[6.152, 0.0, 0.0], [3.076, 5.327, 0.0], [-3.954, -1.57, 44.767]], "species": ["S", "S", "S", "Si", "S", "S", "S", "Si", "Si", "Si", "Si", "C", "C", "C", "C", "Si", "Si", "Si", "Si", "C", "C", "C", "C", "Si", "Si", "Si", "Si", "C", "C", "C", "C", "Si", "Si", "Si", "Si", "C", "C", "C", "C", "Si", "Si", "Si", "Si", "C", "C", "C", "C", "Si", "Si", "Si", "Si", "C", "C", "C", "C", "Si", "Si", "Si", "Si", "C", "C", "C", "C", "Si", "Si", "Si", "Si", "C", "C", "C", "C", "S", "Si", "Si", "S", "S", "S", "S", "S", "Ta", "Ta", "Ta", "S", "S", "S", "S", "S", "S", "Ta", "Ta", "Ta", "S", "S", "S", "S", "S", "S", "Ta", "Ta", "Ta"], "cartesian_positions_angstrom": [[4.611, 4.443, -15.396], [7.687, 2.668, -15.369], [4.611, 0.893, -15.38], [4.614, 0.896, -13.216], [5.406, 2.7, -12.451], [2.656, 0.683, -12.447], [2.703, 4.635, -12.45], [3.046, 0.085, -10.382], [9.174, 5.262, -10.382], [4.703, 2.654, -10.383], [1.54, 2.665, -10.319], [6.183, 3.622, -9.782], [1.465, 0.882, -9.781], [4.616, 0.891, -9.778], [3.12, 3.494, -9.783], [4.615, 0.89, -7.861], [1.511, 0.891, -7.855], [6.168, 3.576, -7.856], [3.088, 3.528, -7.856], [4.614, 4.441, -7.268], [3.066, 1.759, -7.265], [7.711, 4.441, -7.265], [6.142, 1.795, -7.264], [3.073, 1.771, -5.346], [4.614, 4.441, -5.345], [6.148, 1.783, -5.346], [7.696, 4.442, -5.346], [4.614, 0.889, -4.732], [6.154, 3.557, -4.732], [1.534, 0.89, -4.732], [3.078, 3.549, -4.732], [4.614, 0.888, -2.832], [6.152, 3.552, -2.832], [1.538, 0.888, -2.832], [3.076, 3.552, -2.832], [0.0, 0.0, -2.209], [7.69, 2.664, -2.209], [6.152, 5.327, -2.209], [4.614, 2.664, -2.209], [0.0, 0.0, -0.315], [7.69, 2.664, -0.315], [6.152, 5.327, -0.315], [4.614, 2.664, -0.315], [4.614, 0.888, 0.315], [6.152, 3.552, 0.315], [1.538, 0.888, 0.315], [3.076, 3.552, 0.315], [4.614, 0.888, 2.203], [6.152, 3.552, 2.203], [1.538, 0.888, 2.203], [3.076, 3.552, 2.203], [3.076, 1.776, 2.826], [4.614, 4.44, 2.826], [6.152, 1.776, 2.826], [7.69, 4.44, 2.826], [3.082, 1.757, 4.735], [4.61, 4.448, 4.718], [6.152, 1.773, 4.718], [7.687, 4.453, 4.718], [4.638, 0.892, 5.387], [6.149, 3.549, 5.302], [1.526, 0.894, 5.357], [3.067, 3.542, 5.36], [6.145, 3.638, 7.163], [3.039, 3.533, 7.231], [1.593, 0.852, 7.264], [4.583, 0.831, 7.328], [3.076, -0.009, 7.794], [4.63, 2.677, 7.829], [7.625, 2.666, 7.875], [3.122, 5.281, 7.915], [4.784, 2.943, 9.615], [7.169, 2.812, 9.665], [3.489, 4.937, 9.691], [7.966, 4.352, 10.885], [1.337, 1.088, 10.893], [3.757, 1.079, 14.177], [3.759, 4.628, 14.18], [6.828, 2.856, 14.181], [5.807, 1.078, 15.672], [2.732, 2.853, 15.671], [5.808, 4.629, 15.673], [3.756, 1.08, 17.158], [6.833, 2.854, 17.16], [3.755, 4.631, 17.159], [7.84, 4.639, 20.282], [1.688, 1.087, 20.282], [4.763, 2.864, 20.282], [5.787, 1.09, 21.771], [2.711, 2.864, 21.771], [5.788, 4.641, 21.771], [7.838, 4.64, 23.262], [1.684, 1.087, 23.262], [4.759, 2.866, 23.262], [3.731, 1.099, 26.372], [6.806, 2.874, 26.359], [3.733, 4.649, 26.517], [5.745, 1.165, 27.875], [2.666, 2.804, 27.877], [5.865, 4.646, 27.877]]}, "structure_relaxed_in_r2scan": {"lattice_angstrom": [[6.152, 0.0, 0.0], [3.076, 5.327, 0.0], [-3.956, -1.57, 44.77]], "species": ["S", "S", "S", "Si", "S", "S", "S", "Si", "Si", "Si", "Si", "C", "C", "C", "C", "Si", "Si", "Si", "Si", "C", "C", "C", "C", "Si", "Si", "Si", "Si", "C", "C", "C", "C", "Si", "Si", "Si", "Si", "C", "C", "C", "C", "Si", "Si", "Si", "Si", "C", "C", "C", "C", "Si", "Si", "Si", "Si", "C", "C", "C", "C", "Si", "Si", "Si", "Si", "C", "C", "C", "C", "Si", "Si", "Si", "Si", "C", "C", "C", "C", "S", "Si", "Si", "S", "S", "S", "S", "S", "Ta", "Ta", "Ta", "S", "S", "S", "S", "S", "S", "Ta", "Ta", "Ta", "S", "S", "S", "S", "S", "S", "Ta", "Ta", "Ta"], "cartesian_positions_angstrom": [[4.615, 4.44, -15.377], [7.687, 2.664, -15.352], [4.612, 0.891, -15.382], [4.614, 0.89, -13.226], [5.422, 2.682, -12.445], [2.657, 0.697, -12.444], [2.686, 4.621, -12.446], [3.043, 0.079, -10.385], [9.176, 5.261, -10.385], [4.698, 2.654, -10.385], [1.538, 2.665, -10.391], [6.18, 3.618, -9.774], [1.466, 0.881, -9.774], [4.614, 0.889, -9.768], [3.118, 3.495, -9.774], [4.614, 0.889, -7.865], [1.507, 0.889, -7.87], [6.167, 3.579, -7.87], [3.091, 3.526, -7.87], [4.614, 4.44, -7.252], [3.064, 1.757, -7.257], [7.712, 4.44, -7.258], [6.141, 1.796, -7.257], [3.072, 1.77, -5.352], [4.614, 4.44, -5.35], [6.148, 1.783, -5.352], [7.697, 4.439, -5.352], [4.614, 0.888, -4.732], [6.154, 3.556, -4.73], [1.533, 0.888, -4.73], [3.078, 3.548, -4.73], [4.614, 0.888, -2.832], [6.152, 3.552, -2.832], [1.538, 0.888, -2.832], [3.076, 3.552, -2.832], [0.0, 0.0, -2.209], [7.69, 2.664, -2.209], [6.152, 5.327, -2.209], [4.614, 2.664, -2.209], [0.0, 0.0, -0.315], [7.69, 2.664, -0.315], [6.152, 5.327, -0.315], [4.614, 2.664, -0.315], [4.614, 0.888, 0.315], [6.152, 3.552, 0.315], [1.538, 0.888, 0.315], [3.076, 3.552, 0.315], [4.614, 0.888, 2.203], [6.152, 3.552, 2.203], [1.538, 0.888, 2.203], [3.076, 3.552, 2.203], [3.076, 1.776, 2.826], [4.614, 4.44, 2.826], [6.152, 1.776, 2.826], [7.69, 4.44, 2.826], [3.081, 1.758, 4.74], [4.609, 4.446, 4.725], [6.152, 1.773, 4.721], [7.686, 4.451, 4.724], [4.638, 0.892, 5.382], [6.148, 3.546, 5.306], [1.524, 0.894, 5.355], [3.065, 3.542, 5.36], [6.14, 3.639, 7.172], [3.038, 3.532, 7.238], [1.593, 0.854, 7.268], [4.582, 0.831, 7.327], [3.077, -0.008, 7.81], [4.625, 2.675, 7.819], [7.622, 2.667, 7.878], [3.12, 5.283, 7.919], [4.779, 2.934, 9.624], [7.177, 2.815, 9.666], [3.486, 4.943, 9.696], [7.972, 4.349, 10.892], [1.347, 1.088, 10.887], [3.755, 1.089, 14.132], [3.76, 4.634, 14.137], [6.824, 2.864, 14.139], [5.801, 1.09, 15.635], [2.723, 2.867, 15.635], [5.804, 4.647, 15.638], [3.757, 1.086, 17.118], [6.83, 2.858, 17.119], [3.756, 4.634, 17.118], [7.843, 4.639, 20.292], [1.689, 1.086, 20.292], [4.765, 2.864, 20.292], [5.794, 1.082, 21.781], [2.718, 2.854, 21.781], [5.797, 4.632, 21.781], [7.845, 4.639, 23.275], [1.688, 1.084, 23.275], [4.763, 2.866, 23.275], [3.733, 1.091, 26.402], [6.812, 2.867, 26.389], [3.734, 4.647, 26.576], [5.733, 1.182, 27.894], [2.661, 2.787, 27.892], [5.881, 4.643, 27.893]]}}], "notes_on_the_results": {"notes": ["the search could add or remove atoms at the chemical potentials given, as if from a reservoir, and the interface energy includes what that gained; had the two crystals been their only source, with pure elements left over, the same cells would give 3.02 J/m², or less if those elements reacted in turn"]}, "run_times": ["structure search with the learned potential PET-MAD, 2 runs (100 to 224 atoms): 342 to 911 s each on 16 vCPUs (AMD EPYC).", "r²SCAN relaxation in our DFT code, 2 runs (100 to 224 atoms): 227 to 230 s each on 16 vCPUs (Intel Xeon).", "r²SCAN single point in our DFT code (224 atoms): 1,036 s on 16 vCPUs (AMD EPYC).", "r²SCAN single point in our DFT code (100 atoms): 167 s on 16 vCPUs (AMD EPYC)."]}